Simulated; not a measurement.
{"formula": "CaMn2As2", "space_group": "I4/mmm", "property": "magnetocrystalline anisotropy and orbital moments", "method": {"name": "r²SCAN with spin–orbit coupling, in the projected form, by second variation", "program": "dft", "known_error": "On insulators with first-row d³ or high-spin d⁵ ions in our tests, it missed the measured anisotropy by up to 0.35 meV per magnetic atom. On eight of those in the DFT code, second variation missed by up to 0.13 meV, which was half of that crystal's measured value, and gave the wrong sign for one with a tiny anisotropy. r²SCAN has no unique form for spins that can tilt. On 60 random magnets with small cells, in the DFT code but with older PAW data and coarser k-meshes, the spin–orbit part in its multicollinear form, which we trust less, differed from the projected form's by a median of 21%, and had the other sign for 6. In the projected form, second variation came within 10% of self-consistent runs for 56 of the 58 of those that had both."}, "notes": ["In the calculated order, spins are opposed in all of the Mn–Mn pairs at 2.83 Å and in none at 4.00 Å. The real crystal's pattern can be another.", "The anisotropy is for 0 K, and includes the dipolar energy. We haven't tested the orbital moments against measurements.", "The remaining notes are on the crystal's structure and ground state.", "r²SCAN can choose the wrong magnetic order, or give one to a crystal that really has none."], "caution": "Some of these results are doubtful; see the notes after them.", "values": {"anisotropy_constant_MJ_per_m3": 0.48, "anisotropy_energy_meV_per_magnetic_atom": 0.15, "easy_axis": "c", "direction_is_clear_of_the_known_error": false, "orbital_moments_μB": {"spins along c": {"Mn": 0.018}, "spins along a": {"Mn": 0.015}}}, "structure": {"cell": {"a": 4.005, "c": 12.754}, "sites": [["Ca", "2a", 0, 0, 0], ["Mn", "4d", 0, 0.5, 0.25], ["As", "4e", 0, 0, 0.3704]], "relaxed_in": "r²SCAN", "starting_structure": "a calculated one from the Alexandria database"}, "ground_state": {"method": "r²SCAN", "program": "dft", "energy_above_hull_meV_per_atom": 84, "magnetic_order": "antiferromagnetic"}, "notes_on_the_results": {"notes": ["Spin–orbit coupling is added to the collinear state by second variation. In r²SCAN the spin moments within atomic spheres are Mn ±3.82 μB. Without spin–orbit coupling, and on a rough k-mesh, the gap is about 0.4 eV.", "The easy axis comes out as c. Spins at right angles to it, along a, cost 0.153 meV per magnetic atom more, so K = 0.48 MJ/m³, to within about 0.01 from the k-points and their smearing. In our tests on insulators semilocal functionals have missed by as much as this K, so which direction is easiest is in some doubt.", "In meV per magnetic atom, the energy along a less that along c is made of +0.080 from spin–orbit coupling in second variation and +0.073 from the dipolar fields between the atoms (without a sample's shape). Half the change in each element's spin–orbit energy is Ca −0.001, Mn +0.054, As +0.027. That splits what two elements cause together equally between them, and would add up to the first part if second order were exact.", "Orbital moments are means over a site's atoms, projected on orthogonalised (Löwdin) atomic orbitals, in second variation, and positive where parallel to the atom's spin.", "The dipolar part is summed over the spin density of the run without spin–orbit coupling. It leaves out each atom's field on itself, taking an atom to be all the points that lie nearest to it. With touching spheres as the atoms, it would be +0.075 meV per magnetic atom, in place of +0.073.", "In its projected form, r²SCAN sees the spin density only along the direction that is being tested, so a tilt of the spins away from that direction has no exchange field.", "The finest k-mesh has 3,969 points, with a smearing of 0.05 eV. The directions are compared by their free energies at that smearing. The PAW data and the cutoff, of 528 eV, are the defaults of the DFT code.", "The remaining notes are on the crystal's structure and ground state.", "The crystal lies 84 meV per atom above another structure of this formula, one from the Materials Project in space group P-3m1.", "Calculated moments can open a gap as narrow as this crystal's in one that is really a metal, as r²SCAN's do in TaSe₂, though a real gap may also be wider."]}, "run_times": {"this_property": ["r²SCAN single point (5 atoms, 147 k-points, spin-polarised): 14 s on 4 vCPUs (Intel Xeon).", "NumPy and SciPy, dipolar sum over the spin density: 3 s on 4 vCPUs (Intel Xeon).", "r²SCAN single point with force-theorem magnetic anisotropy, continued from the converged state, 2 runs (5 atoms, 147 k-points, spin-polarised): 2.5 min (1,176-point k-mesh for the non-self-consistent bands) and 3.4 min (3,969-point k-mesh for the non-self-consistent bands) on 4 vCPUs (Intel Xeon).", "Together these used 25 vCPU-minutes."]}}